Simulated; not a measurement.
{"formula": "SrBiAlS4", "space_group": "P2_1/m", "property": "phonon spectrum", "method": {"name": "harmonic phonons by finite displacements in r²SCAN+rVV10", "program": "Our DFT code for the forces and phonopy 4.13 for the interpolation, with our own scripts for the force constants and sums", "known_error": "In our tests of r²SCAN, 11 of 136 crystals with a measured structure had an imaginary mode, and in 7 crystals whose lowest mode was at 20i to 73i cm⁻¹, VASP's lay within 9 cm⁻¹ of it."}, "notes": ["The force constants are from frozen waves at 8 distinct wavevectors, on a superlattice that is at least 13 Å across.", "The LO–TO splitting is from Born charges and ε∞ found by perturbation theory in our DFT code with r²SCAN.", "The optical frequencies at Γ are without the shift of the longitudinal modes.", "The zone's boundary is listed only where a wave doubles the cell.", "The dispersion's lines are in the reciprocal axes of the conventional cell, and run from Γ up to the wave that doubles the primitive cell. A point with * is interpolated, which is least sure for the lowest branches, and can make a real mode imaginary. At ζ = 0 the longitudinal modes have their shift for that direction.", "A negative frequency is an imaginary one.", "Wavevectors q are in the reciprocal axes of the conventional cell.", "The vibrations are calculated without spin–orbit coupling, which can shift them with such heavy atoms.", "The remaining notes are on the crystal's structure and ground state.", "Without spin–orbit coupling, the gap in r²SCAN+rVV10 of a compound of Pb, Bi or Po can be far wider than the real one, as it is in PbTe and Bi₂Te₃.", "With spin–orbit coupling a gap in r²SCAN+rVV10 is usually too narrow, so it needn't be nearer the real one than the gap without."], "caution": "Some of these results are doubtful; see the notes after them.", "values": {"has_imaginary_modes": true, "most_imaginary_frequency_cm-1": -62, "most_imaginary_at": "Γ", "highest_frequency_cm-1": 516, "optical_frequencies_at_gamma_cm-1": [-62, -11, 27, 45, 60, 70, 78, 90, 91, 101, 110, 119, 125, 136, 137, 145, 147, 150, 152, 166, 179, 180, 186, 189, 199, 221, 224, 235, 244, 274, 282, 374, 378, 438, 438, 468, 468, 489, 490], "highest_longitudinal_frequency_at_gamma_cm-1": 516, "frequencies_at_zone_boundary_cm-1": {"q = (1/2, 0, 1/2)": [-59, -16, 22, 30, 40, 50, 52, 54, 68, 79, 90, 100, 107, 110, 114, 120, 138, 140, 142, 145, 154, 166, 167, 182, 183, 183, 188, 200, 209, 218, 254, 262, 273, 289, 373, 377, 437, 439, 470, 472, 489, 508], "q = (1/2, 0, 0)": [-57, -33, -13, 31, 34, 60, 68, 70, 74, 89, 89, 92, 96, 107, 108, 112, 144, 144, 147, 150, 162, 168, 170, 171, 175, 178, 188, 200, 207, 228, 249, 262, 270, 293, 375, 379, 438, 438, 466, 470, 499, 503], "q = (0, 0, 1/2)": [-49, -20, 25, 31, 43, 47, 56, 61, 70, 75, 83, 101, 110, 115, 119, 131, 134, 139, 144, 156, 166, 175, 176, 178, 180, 181, 183, 199, 221, 228, 240, 243, 276, 284, 376, 379, 436, 439, 471, 483, 488, 489], "q = (0, 1/2, 0)": [15, 15, 37, 37, 54, 54, 65, 65, 79, 79, 84, 84, 93, 93, 115, 115, 131, 131, 151, 151, 168, 168, 181, 181, 191, 191, 209, 209, 228, 228, 244, 244, 265, 265, 370, 370, 455, 455, 469, 469, 483, 483], "q = (0, 1/2, 1/2)": [24, 24, 39, 39, 57, 57, 72, 72, 77, 77, 94, 94, 98, 98, 118, 118, 140, 140, 153, 153, 164, 164, 183, 183, 193, 193, 206, 206, 227, 227, 240, 240, 260, 260, 371, 371, 450, 450, 476, 476, 481, 481], "q = (1/2, 1/2, 0)": [28, 28, 46, 46, 50, 50, 66, 66, 76, 76, 93, 93, 105, 105, 111, 111, 130, 130, 156, 156, 166, 166, 183, 183, 189, 189, 202, 202, 218, 218, 252, 252, 266, 266, 370, 370, 451, 451, 469, 469, 490, 490], "q = (1/2, 1/2, 1/2)": [32, 32, 52, 52, 53, 53, 64, 64, 71, 71, 85, 85, 97, 97, 114, 114, 135, 135, 154, 154, 170, 170, 177, 177, 187, 187, 198, 198, 222, 222, 253, 253, 267, 267, 369, 369, 452, 452, 470, 470, 488, 488]}, "dispersion_cm-1": {"(ζ, 0, 0)": {"ζ = 0": [-62, -11, 0, 0, 0, 27, 45, 60, 70, 81, 90, 91, 101, 110, 119, 125, 136, 137, 147, 150, 152, 166, 179, 180, 183, 189, 191, 199, 221, 230, 244, 258, 274, 292, 374, 380, 438, 438, 469, 469, 490, 512], "ζ = 1/24*": [-62, -12, 4, 6, 9, 27, 45, 60, 70, 81, 90, 91, 101, 110, 119, 125, 136, 136, 148, 150, 152, 166, 179, 180, 183, 189, 190, 199, 220, 231, 243, 259, 274, 292, 374, 380, 438, 438, 468, 469, 490, 512], "ζ = 1/4*": [-61, -21, 7, 28, 31, 45, 53, 63, 70, 80, 91, 96, 99, 105, 115, 120, 133, 139, 149, 153, 162, 168, 172, 178, 179, 180, 189, 199, 213, 233, 243, 264, 269, 293, 375, 380, 438, 438, 467, 470, 493, 509], "ζ = 1/2": [-57, -33, -13, 31, 34, 60, 68, 70, 74, 89, 89, 92, 96, 107, 108, 112, 144, 144, 147, 150, 162, 168, 170, 171, 175, 178, 188, 200, 207, 228, 249, 262, 270, 293, 375, 379, 438, 438, 466, 470, 499, 503]}, "(0, ζ, 0)": {"ζ = 0": [-17, -11, 0, 0, 0, 37, 45, 60, 70, 78, 90, 91, 102, 110, 119, 125, 137, 145, 146, 147, 150, 152, 169, 180, 186, 189, 199, 221, 224, 226, 235, 244, 274, 282, 374, 378, 438, 459, 468, 469, 489, 490], "ζ = 1/4*": [-19, 25, 25, 30, 34, 51, 59, 66, 69, 80, 88, 88, 92, 108, 110, 127, 132, 136, 147, 149, 157, 164, 176, 179, 186, 193, 200, 217, 229, 230, 234, 243, 270, 275, 372, 375, 444, 460, 469, 469, 486, 486], "ζ = 1/2": [15, 15, 37, 37, 54, 54, 65, 65, 79, 79, 84, 84, 93, 93, 115, 115, 131, 131, 151, 151, 168, 168, 181, 181, 191, 191, 209, 209, 228, 228, 244, 244, 265, 265, 370, 370, 455, 455, 469, 469, 483, 483]}, "(0, 0, ζ)": {"ζ = 0": [-62, -11, 0, 0, 0, 27, 45, 60, 70, 79, 90, 91, 101, 110, 119, 127, 136, 145, 147, 150, 152, 166, 179, 180, 183, 189, 199, 209, 221, 232, 237, 244, 274, 287, 374, 378, 438, 438, 469, 483, 490, 490], "ζ = 1/4*": [-57, 5, 19, 23, 27, 43, 51, 59, 68, 81, 82, 96, 107, 112, 119, 129, 135, 140, 146, 149, 161, 172, 173, 180, 182, 187, 198, 199, 221, 230, 238, 244, 275, 286, 375, 379, 437, 438, 470, 483, 489, 489], "ζ = 1/2": [-49, -20, 25, 31, 43, 47, 56, 61, 70, 75, 83, 101, 110, 115, 119, 131, 134, 139, 144, 156, 166, 175, 176, 178, 180, 181, 183, 199, 221, 228, 240, 243, 276, 284, 376, 379, 436, 439, 471, 483, 488, 489]}}, "density_of_states": {"bin_width_cm-1": 40, "percent_of_modes": [8, 13, 14, 12, 16, 8, 8, 1, 0, 5, 1, 8, 5], "percent_imaginary": 2.0}, "mean_frequency_cm-1": null, "zero_point_energy_meV_per_atom": null, "vibrational_entropy_J_per_K_mol_atoms": null, "isochoric_heat_capacity_J_per_K_mol_atoms": null}, "structure": {"cell": {"a": 6.597, "b": 6.722, "c": 8.035, "beta": 107.67}, "sites": [["Sr", "2e", 0.2431, 0.25, 0.4406], ["Bi", "2e", 0.2717, 0.25, 0.9574], ["Al", "2e", 0.7336, 0.25, 0.8114], ["S", "2e", 0.9396, 0.25, 0.0887], ["S", "2e", 0.9374, 0.25, 0.6372], ["S", "4f", 0.495, 0.0043, 0.2421]], "relaxed_in": "r²SCAN+rVV10", "starting_structure": "a calculated one from the Alexandria database"}, "ground_state": {"method": "r²SCAN+rVV10", "program": "our DFT code", "energy_above_hull_meV_per_atom": 71, "magnetic_order": "none"}, "notes_on_the_results": {"notes": ["There are imaginary modes at 4 of the 8 wavevectors that were calculated. The lowest calculated mode is 62i cm⁻¹ at Γ. It has 80% of its kinetic energy on S and 12% on Sr, and moves the atoms mostly along b. S moves furthest. So the crystal would distort at 0 K, unless zero-point motion prevents it. Heat can make such a structure stable, which harmonic phonons can't show.", "The sums over the modes don't count as values, since they need every mode to be real. With every imaginary mode, which is 2.0% of all, taken as a real one of the same size, the sums over the zone give a mean frequency of 195 cm⁻¹, a zero-point energy of 36.2 meV per atom, and at 298 K an entropy of 35.4 and a heat capacity of 22.6 J/(K·mol of atoms). The lowest gap in the spectrum runs from 294 to 369 cm⁻¹."]}, "run_times": {"this_property": ["Our DFT code, r²SCAN+rVV10 single point, 110 runs: from 10 s (14 atoms, 96 k-points) to 76 s (28 atoms, 48 k-points) on 16 vCPUs, summing to 67 min.", "Our DFT code, r²SCAN DFPT permittivity and Born charges with their ground state (14 atoms, 48 k-points, further k-points of its own for the field's response): 64 s on 16 vCPUs (Intel Xeon).", "phonopy, phonon spectrum and thermal properties from given force constants (14 atoms): 3 s on 4 vCPUs (AMD EPYC).", "phonopy, phonon density of states from given force constants (14 atoms): 2 s on 4 vCPUs (AMD EPYC).", "phonopy, phonon dispersion from given force constants (14 atoms): 2 s on 4 vCPUs (AMD EPYC).", "Together these used 18 vCPU-hours."]}}